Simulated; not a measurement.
{"formula": "RbAgInBr6", "space_group": "C2", "property": "refractive index and optical absorption", "method": {"name": "r²SCAN+rVV10 by independent particles, moved to HSE06's gap, without excitons, local fields, phonons or spin–orbit coupling", "program": "dft", "known_error": "We have no test on magnets, and in our tests on 54 other crystals with direct gaps over 1.2 eV, it missed the refractive index measured below the gap by 3% on average."}, "notes": ["Spin–orbit coupling, which is left out, may change the gap and this spectrum.", "The onsets share the error of HSE06's gap. We have no test on such magnets, and in our tests on 44 magnetic insulators of 3d metals HSE06 missed the measured gap by 0.7 eV on average.", "The remaining notes are on the crystal's structure and ground state.", "Without a U, the gap in r²SCAN+rVV10 of a compound with moments on an open d shell can be several times too narrow.", "r²SCAN+rVV10 can choose the wrong magnetic order, or give one to a crystal that really has none."], "caution": "Some of these results are doubtful; see the notes after them.", "values": {"refractive_index_at_long_wavelengths": 2.07, "electronic_permittivity": 4.27, "refractive_index_at_589_nm": 2.15, "refractive_index_at_589_nm_by_polarisation": {"at 37° from a": 2.02, "at 42° from b": 2.14, "at 29° from c": 2.28}, "birefringence_at_long_wavelengths": 0.41, "birefringence_at_589_nm": 0.259, "abbe_number": null, "onset_of_direct_absorption_at_1_per_μm_eV": 1.25, "onset_above_band_gap_eV": 0.08, "onset_of_direct_absorption_at_10_per_μm_eV": 1.27, "direct_absorption_at_589_nm_per_μm": 23, "efficiency_of_an_ideal_solar_cell_0.5_μm_thick_by_direct_absorption_percent": 23.2}, "structure": {"cell": {"a": 7.386, "b": 11.574, "c": 7.33, "beta": 95.08}, "sites": [["Rb", "2a", 0, 0, 0], ["Ag", "2b", 0, 0.3129, 0.5], ["In", "2b", 0, 0.6592, 0.5], ["Br", "4c", 0.119, 0.4786, 0.7194], ["Br", "4c", 0.1766, 0.7947, 0.737], ["Br", "4c", 0.1965, 0.1586, 0.6896]], "relaxed_in": "r²SCAN+rVV10", "starting_structure": "a calculated one from the Alexandria database"}, "ground_state": {"method": "r²SCAN+rVV10", "program": "dft", "energy_above_hull_meV_per_atom": 62, "magnetic_order": "antiferromagnetic"}, "notes_on_the_results": {"notes": ["Every transition is moved up by 0.72 eV, which makes the least direct gap 1.25 eV, as in HSE06. The band gap in HSE06 is 1.16 eV, and without phonons nothing is absorbed between the two.", "The transition across r²SCAN+rVV10's least direct gap is weak: its Kane energy 2|p|²/m is 0.01 eV, as a mean over polarisations. No transition at that point up to 3.0 eV higher has a mean Kane energy of 1 eV. But absorption is strong just above that gap, so the transition across the least direct gap doesn't describe the edge.", "Up to 8 eV, the mean ε₂, smoothed by 0.1 eV, has peaks of 3.5 at 2.1 eV, 1.5 at 3.0 eV and 1.2 at 4.6 eV.", "Light of 589 nm lies above the direct gap, so the index there is the real part of a complex one, which we haven't tested and which can change fast with the wavelength. The mean index doesn't rise from 656 nm to 486, where it is 2.65 and 1.79, so it has no Abbe number.", "Sunlight (AM1.5G) offers 41.9 mA/cm² above the band gap of 1.16 eV, of which a film 500 nm thick on a mirror, with no reflection at its front, absorbs 29.4 by direct transitions. With only the radiative loss of a perfect absorber with that gap, a film's efficiency would be 23.2%. That is as uncertain as the absorption near the edge.", "The shift exceeds the gap that it corrects, so the strength of the absorption near the edge is uncertain. Where that absorption is strong, the index is uncertain too, even at long wavelengths. In a magnet one shift for all transitions is crude, and those within an ion's own shell, which colour many such crystals, are missing."]}, "run_times": {"this_property": ["HSE06 single point with band energies (18 atoms, 12 k-points, bands at 6 k-points, spin-polarised): 91 s on 32 vCPUs (Intel Xeon).", "r²SCAN+rVV10 single point with independent-particle optics (18 atoms, 64 k-points, 32-point k-mesh for the optics, 190 bands, k·p interpolation between the k-points, spin-polarised): 3.2 min on 16 vCPUs (Intel Xeon).", "r²SCAN+rVV10 single point with independent-particle optics (18 atoms, 64 k-points, 1 k-point for the optics, 30 empty bands, spin-polarised): 1.9 min on 16 vCPUs (Intel Xeon).", "Together these used 2.2 vCPU-hours."]}}